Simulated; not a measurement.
{"formula": "La4PdAu3", "space_group": "Pmm2", "property": "surface energy and work function", "of": {"face": "(0 1 0)", "terminations": ["La2Au2, with La2PdAu at 2.38 Å beneath it as cut", "La2PdAu, with La2Au2 at 2.38 Å beneath it as cut"]}, "method": {"name": "r²SCAN on a slab", "program": "dft", "known_error": "In our r²SCAN tests, work functions were 0.2 eV too low on average and up to 0.7 (37 faces of 16 crystals), and five elements' mean surface energies within 21% of measurement; compounds' are untested."}, "notes": ["The surface stress is rough: in our test on one face of a metal, it went from 0.8 to 1.9 N/m with the mesh and the thickness.", "The cut breaks 13.1 La–Au (3.15 to 3.17 Å), 8.8 La–La (3.85 to 4.03 Å), 4.4 La–Pd (3.15 Å), 2.2 Au–Au (3.12 Å) and 2.2 Pd–Au (3.10 Å) bonds per nm², for the two new faces together.", "The slab's two sides differ, so its energy and stress are their means, and any pair of numbers is in the order of the terminations.", "The slab is bare and stoichiometric. A learned potential (PET-OMat) chose its cut and starting positions, from which r²SCAN relaxed it, with its middle held. A reconstruction may have been missed, and no other thickness was tried.", "The values leave out spin–orbit coupling."], "structure": {"cell": {"a": 3.987, "b": 4.766, "c": 11.456}, "sites": [["La", "1a", 0, 0, 0], ["La", "1b", 0, 0.5, 0.277], ["La", "1c", 0.5, 0, 0.5118], ["La", "1d", 0.5, 0.5, 0.7757], ["Pd", "1a", 0, 0, 0.7287], ["Au", "1b", 0, 0.5, 0.5563], ["Au", "1c", 0.5, 0, 0.2291], ["Au", "1d", 0.5, 0.5, 0.0528]], "relaxed_in": "r²SCAN", "starting_structure": "a calculated one from the Alexandria database", "slab": {"atoms": 24, "thickness_A": 14.3, "surface_cell": {"a": 3.99, "b": 11.46, "gamma": 90.0}}}, "values": {"mean_surface_energy_J_per_m2": 0.97, "work_function_eV": [3.04, 2.96], "mean_tensile_surface_stress_averaged_over_directions_N_per_m": 1.0, "outer_atoms_move_out_from_slab_middle_A": [{"La": -0.09, "Au": -0.13}, {"La": -0.05, "Pd": -0.3, "Au": -0.11}]}, "ground_state": {"method": "r²SCAN", "program": "dft", "energy_above_hull_meV_per_atom": 4, "magnetic_order": "none"}, "run_times": {"this_property": ["The learned potential PET-OMat, first guess at the structure, which DFT may not use (8 atoms): 10 s on 4 vCPUs (AMD EPYC).", "The learned potential PET-OMat, screening and relaxations of candidate slabs, 3 runs (at most 112 atoms): from 22 s (1 face) to 2.5 min (13 faces) on 16 vCPUs, summing to 3.5 min.", "r²SCAN relaxation in a fixed cell, 5 runs (cell with vacuum): from 16 s (8 atoms, 80 k-points, 4 steps) to 4.0 min (48 atoms, 20 k-points, 5 steps) on 16 vCPUs, summing to 7.0 min.", "r²SCAN single point, 2 runs (8 atoms, 168 k-points, cell with vacuum): 48 to 49 s each on 4 vCPUs (AMD EPYC).", "r²SCAN single point, 7 runs: from 24 s (8 atoms, 980 k-points) to 3.5 min (48 atoms, 42 k-points, cell with vacuum) on 16 vCPUs (AMD EPYC), summing to 8.8 min.", "Together these used 5.2 vCPU-hours.", "These runs were for 5 cuts of its faces together."]}}